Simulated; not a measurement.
{"formula": "Tl3Ce2YS6", "space_group": "C2/m", "property": "effective masses", "method": {"name": "r²SCAN+rVV10 without spin–orbit coupling or phonons, as the bare bands' conductivity masses, averaged over each edge's carriers at 300 K", "program": "The DFT code and BoltzTraP2 26.3.1"}, "notes": ["A carrier's mass is the harmonic mean over directions.", "The distance to the next band is the least at one k-point, among the states within 0.1 eV of the edge.", "A density-of-states mass is that of one band with both spins which would hold as many carriers.", "Spin–orbit coupling on its heavy atoms can change the masses markedly.", "The moments are held in their order, which a real crystal may have lost at 300 K. Another order, even of nearly the same energy, can halve or double a heavy mass.", "Values are capped at 50 mₑ. A heavier mass is only rough, and the interpolation's noise can make it far too light.", "Coordinates of k are in the reciprocal axes of the conventional cell.", "The remaining notes are on the crystal's structure and ground state.", "r²SCAN leaves the 4f electron of trivalent Ce at the Fermi level, which can make an insulator a metal. A partly filled 4f shell has several states in r²SCAN, and a calculation can end in one that is up to 0.1 eV per atom above the lowest.", "Beside the open 4f shell of trivalent Ce, Eu or Yb, the gap in r²SCAN+rVV10 usually opens at the 4f levels, and was 4 to 8 times too narrow in our tests on five oxides.", "r²SCAN+rVV10 can choose the wrong magnetic order, or give one to a crystal that really has none."], "caution": "Some of these results are doubtful; see the notes after them.", "values": {"electron_mass_mₑ": 7.4, "electron_masses_by_direction_mₑ": {"at 4° from [101]": 4.9, "at 9° from [10−1]": 9.1, "along b": 11}, "electron_density_of_states_mass_mₑ": 6.7, "effective_density_of_conduction_states_at_300_K_per_cm3": 4.3e+20, "conduction_bottom_at": "near k = (0.45, 0, −0.42)", "distance_to_the_next_conduction_band_of_its_spin_eV": 0.0, "distance_to_the_conduction_bottom_of_the_other_spin_eV": 0.28, "hole_mass_mₑ": "over 50", "hole_masses_by_direction_mₑ": {"along b": 34, "at 2° from a": 35, "at 2° from the normal to the ab plane": "over 50"}, "hole_density_of_states_mass_mₑ": 13, "effective_density_of_valence_states_at_300_K_per_cm3": 1.2e+21, "valence_top_at": "zone-boundary point k = (0, 0, 0.5)", "distance_to_the_next_valence_band_of_its_spin_eV": 0.0, "distance_to_the_valence_top_of_the_other_spin_eV": 1.02}, "structure": {"cell": {"a": 7.155, "b": 12.384, "c": 7.778, "beta": 107.83}, "sites": [["Tl", "2a", 0, 0, 0], ["Tl", "4g", 0, 0.3323, 0], ["Ce", "4h", 0, 0.1666, 0.5], ["Y", "2d", 0, 0.5, 0.5], ["S", "4i", 0.2455, 0, 0.7063], ["S", "8j", 0.2294, 0.3384, 0.7033]], "relaxed_in": "r²SCAN+rVV10", "starting_structure": "a calculated one from the Alexandria database"}, "ground_state": {"method": "r²SCAN+rVV10", "program": "dft", "energy_above_hull_meV_per_atom": 3, "magnetic_order": "ferromagnetic", "kind_of_order_is_decided_in_this_method": false}, "notes_on_the_results": {"notes": ["Holes, whose edge lies at the zone-boundary point k = (0, 0, 0.5): 34.3 mₑ along b, 35.1 at 2° from a and 450 at 2° from the normal to the ab plane, with a harmonic mean of 50. Their density-of-states mass, that of one band with both spins which would hold as many carriers as all their valleys do, is 13.3 mₑ. At the edge's own wavevector, the next band of its spin lies 0.10 eV lower. Among the states within 0.1 eV of the edge, that vertical distance falls to zero. The other spin's edge lies about 1.02 eV lower.", "HSE06 puts the conduction bottom near k = (0.33, 1, −0.33), so the electrons' masses may differ from these.", "HSE06 puts the valence top in the other spin, so the holes' masses may differ from these.", "The gap of these bands, 0.80 eV, is well under HSE06's, 2.39, so their edges may be other states than the real ones, or have other shapes.", "The conduction band may be cerium's 4f, which r²SCAN misplaces.", "The remaining notes are on the crystal's structure and ground state.", "The magnetic order is undecided, since the lowest states are too close to rank with confidence.", "The magnetic order is in doubt, since the runs that ranked the orders may have filled the orbitals differently."], "on_the_method": {"known_error": "We have no test on magnets or on bands as narrow as its electrons' and holes', whose masses depend strongly on the functional, and whose real carriers often hop as small polarons."}}, "run_times": {"this_property": ["r²SCAN+rVV10 single point with band energies, 6 runs (12 atoms, 135 k-points, spin-polarised): from 71 s (bands at 2 k-points) to 2.5 min (bands at 320 k-points) on 16 vCPUs (Intel Xeon), summing to 11 min.", "BoltzTraP2, band interpolation and Boltzmann transport (12 atoms, 12 bands, 449 irreducible k-points): 7 s on 4 vCPUs (Intel Xeon).", "Together these used 2.9 vCPU-hours."]}}